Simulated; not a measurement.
{"formula": "La2CoGe3", "space_group": "Fmmm", "property": "orbital make-up of the electronic states", "method": {"name": "r²SCAN, with Löwdin's projections of the states", "program": "our DFT code", "known_error": "In our tests on 61 crystals, our DFT code and VASP agreed within 0.05 eV on a centre and 1 point on a share nine times in ten, but another choice of orbitals often changes a share by 10 to 60% of itself, and typically moves a centre by 0.1 eV, or by 0.3 for an early metal's d and 0.7 for a metal's p."}, "notes": ["Our DFT code projects the states on free atoms' orbitals, made orthogonal by Löwdin's method, and our own script averages over energy, so counts and shares are approximate.", "A shell's centre is the mean energy of the middle 80% of its filled states, over all its element's atoms, and its marks are the means around their 10% and 90% points. Its count includes its share of the bonds, so a formally empty shell has one too.", "Energies are from the Fermi level, and states are counted down to −12 eV, or −17 for La 5d, Ge 4s and Ge 4p. A shell may have gaps between its marks, so its centre is a mean and needn't be a level. Weight in a distant band can pull a mark far out, and the centre too.", "Densities of states are of both spins, and are converged to about 5%, except beside narrow peaks and in dips. Those at the Fermi level are averaged over about 0.1 eV, so beside a steep edge they take in its tail.", "The rest of the states lies in shells that aren't named, such as most elements' outer s, or in no orbital, as between the atoms. Most metals' empty p shells aren't projected on, so their neighbours' counts and shares take in part of that weight.", "The d shell of La is wide enough to take in part of the neighbours' states, so its weight in the filled states and at the Fermi level can be too high.", "The f shell of La is empty in the free atom, so its count is mixed in from other states, and its weight in the filled states and at the Fermi level depends much on the projection.", "The remaining notes are on the crystal's structure and ground state.", "r²SCAN puts the magnetic metals Cr, Fe and Co too low in energy beside many of their compounds, so one that has been made can seem unstable, most of all where that element is among its competing phases.", "r²SCAN can give a metal moments that are too large, or that the real one lacks, and can choose the wrong order."], "structure": {"cell": {"a": 8.459, "b": 8.789, "c": 14.552}, "sites": [["La", "8f", 0.25, 0.25, 0.25], ["La", "8h", 0, 0.2509, 0], ["Co", "8i", 0, 0, 0.1599], ["Ge", "8i", 0, 0, 0.3236], ["Ge", "16n", 0.2414, 0, 0.0866]], "relaxed_in": "r²SCAN", "starting_structure": "a calculated one from the Alexandria database"}, "values": {"filled_shells": {"La 5d": {"electrons_per_atom": 2.1, "centre_eV": -2.3, "lower_mark_eV": -7.7, "upper_mark_eV": -0.4}, "La 4f": {"electrons_per_atom": 0.2, "centre_eV": -1.59, "lower_mark_eV": -5.1, "upper_mark_eV": -0.3}, "Co 3d": {"electrons_per_atom": 7.8, "centre_eV": -1.95, "lower_mark_eV": -3.4, "upper_mark_eV": -0.6}, "Ge 4s": {"electrons_per_atom": 1.3, "centre_eV": -8.78, "lower_mark_eV": -10.6, "upper_mark_eV": -4.8}, "Ge 4p": {"electrons_per_atom": 2.9, "centre_eV": -2.8, "lower_mark_eV": -6.4, "upper_mark_eV": -0.9}}, "states_at_the_fermi_level_per_eV_per_atom": 0.21, "mean_states_per_eV_per_atom_in_ranges_from_the_fermi_level": {"−1.5 to 0 eV": 0.75, "−0.3 to 0 eV": 0.48, "0 to 0.3 eV": 0.36, "0 to 1.5 eV": 0.57}, "shares_at_the_fermi_level_percent": {"La 5d": 43, "Co 3d": 31, "Ge 4p": 16, "La 4f": 4, "Ge 4s": 1, "the rest": 6}, "states_at_the_fermi_level_per_eV_per_atom_of_its_element": {"La 5d": 0.27, "La 4f": 0.024, "Co 3d": 0.38, "Ge 4s": 0.002, "Ge 4p": 0.068}}, "ground_state": {"method": "r²SCAN", "program": "our DFT code", "energy_above_hull_meV_per_atom": 8, "magnetic_order": "antiferromagnetic"}, "repeats": [{"of": "the analysis of the shells", "report": ["Our own script projected VASP's r²SCAN states of our DFT code's structure on free atoms' orbitals, made orthogonal by Löwdin's method, so counts and shares are approximate.", "Filled states per atom, of the shells that this analysis covers, with their centre, and in brackets their mean energies around the 10% and the 90% mark: La 5d, 2.1 electrons at −2.34 eV (−7.87 to −0.41); La 4f, 0.2 electrons at −1.66 eV (−5.33 to −0.30); Co 3d, 7.8 electrons at −1.97 eV (−3.40 to −0.59); Ge 4s, 1.3 electrons at −8.77 eV (−10.65 to −4.77); Ge 4p, 2.9 electrons at −2.81 eV (−6.50 to −0.87).", "Energies are from the Fermi level, and states are counted down to −12 eV, or −17 for La 5d, Ge 4s and Ge 4p. A shell may have gaps between its marks, and a little weight in a distant band can pull either one far out. The d shell of La is wide enough to take in part of its neighbours' states, so its count can be too high. The f shell of La is empty in the free atom, so what is counted in it is mixed in from other states, and depends much on the projection."]}, {"of": "the analysis of the Fermi level", "report": ["Our own script projected VASP's r²SCAN states of our DFT code's structure on free atoms' orbitals, made orthogonal by Löwdin's method, so counts and shares are approximate.", "States at the Fermi level, per eV and per atom of each element: La 5d 0.249, La 4f 0.024, Co 3d 0.353, Ge 4s 0.002 and Ge 4p 0.065. So the states there are 43% La 5d, 4% La 4f, 30% Co 3d, 1% Ge 4s, 17% Ge 4p and 6% in other orbitals. The d shell of La is wide enough to take in part of its neighbours' states, so its share can be too high. The f shell of La is empty in the free atom, so its share depends much on the projection.", "All the states, of both spins, per eV and atom: 0.195 at the Fermi level. Below it they average 0.497 over 0.3 eV and 0.751 over 1.5 eV, and above it 0.342 and 0.553.", "Within 1.5 eV of the Fermi level, and averaged over about 0.1 eV, that density is highest (1.02) at −1.15 eV. It is lowest (0.19) at the Fermi level."]}], "notes_on_the_results": {"notes": ["Within 1.5 eV of the Fermi level the density of states, per eV and atom and averaged over about 0.1 eV, is highest (1.03) at −1.15 eV. Within 1.5 eV of the Fermi level it is lowest (0.21) at the Fermi level."]}, "run_times": {"this_property": ["Our DFT code, r²SCAN single point with density of states (24 atoms, 5×5×5 k-mesh, 648-point k-mesh for the density of states, spin-polarised): 2.3 min on 16 vCPUs (AMD EPYC)."]}}